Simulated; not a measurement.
{"formula": "RhPtSn", "space_group": "P6_3/mmc", "property": "electric field gradients and quadrupole couplings", "method": {"name": "r²SCAN", "program": "dft", "known_error": "These runs use's own PAW data, which differ from the ground state's."}, "notes": ["The gradients are for atoms at rest. Vzz is the tensor's principal value of largest size.", "Spin–orbit coupling is left out, which can move the gradients at and beside Pt and Sn. In our tests it moved some heavy elements' by next to nothing, and Bi's in Bi₂Se₃ by over half.", "We haven't compared a gradient at Pt with measurement, so the known error doesn't cover it."], "caution": "Some of these results are doubtful; see the notes after them.", "values": {"sites": {"Rh": {"Vzz_1e21_V_per_m2": 3.85, "asymmetry": 0.0}, "Pt": {"Vzz_1e21_V_per_m2": -11.7, "asymmetry": 0.0, "Vzz_axis": "along c (towards a neighbouring Pt)"}, "Sn": {"Vzz_1e21_V_per_m2": 13.7, "asymmetry": 0.0}}}, "structure": {"cell": {"a": 4.487, "c": 5.612}, "sites": [["Rh", "2c", "1/3", "2/3", 0.25], ["Pt", "2a", 0, 0, 0], ["Sn", "2d", "1/3", "2/3", 0.75]], "relaxed_in": "r²SCAN", "starting_structure": "a calculated one from the Alexandria database"}, "ground_state": {"method": "r²SCAN", "program": "dft", "energy_above_hull_meV_per_atom": 59, "magnetic_order": "none"}, "notes_on_the_results": {"notes": ["By Löwdin's projections in the DFT code, Pt's d orbitals hold 9.09 electrons, and dxy + dx²−y² − (dxz + dyz)/2 − dz² is +0.06, with z along the axis of Vzz. These counts move charge from anions to cations, so they compare only between sites with like neighbours, and to about 0.03 electron. A positive imbalance makes Vzz more positive, but uneven p orbitals, which aren't counted, often outweigh it.", "The gradient at Pt is what is left of large parts that cancel.", "At Rh and Sn, a coarser mesh of k-points may change the gradient by up to a quarter, or by 0.04 × 10²¹ V/m² where it is small."]}, "run_times": {"this_property": ["r²SCAN single point with electric field gradients (6 atoms, 4,860 k-points): 65 s on 4 vCPUs (Intel Xeon).", "r²SCAN single point with electric field gradients on a coarser k-mesh as a check (6 atoms, 2,352 k-points): 80 s on 4 vCPUs (Intel Xeon).", "r²SCAN single point (6 atoms, 1,089 k-points): 10 s on 4 vCPUs (AMD EPYC).", "Together these used 10 vCPU-minutes."]}}